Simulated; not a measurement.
{"formula": "BaAu6Al", "space_group": "P4/mmm", "property": "plasma frequency and Fermi velocity", "method": {"name": "r²SCAN", "program": "The DFT code and BoltzTraP2 26.3.1", "known_error": "In our tests on 28 metals, its plasma frequencies missed the measured ones by 13% in the median and were mostly too high, most of all in the magnets Fe and FeSn, at 1.7 and 2.6 times the measured."}, "notes": ["BoltzTraP2 interpolated the bands from 288 irreducible k-points. The sums over the Fermi surface are at 300 K, without spin–orbit coupling. The plasma frequency is Drude's, unscreened. All electrons are taken to have one mean free path λ, which isn't calculated. Correlations that make electrons heavier are left out."], "caution": "The crystal's structure or ground state is in some doubt; see the notes after the results.", "structure": {"cell": {"a": 4.303, "c": 9.416}, "sites": [["Ba", "1a", 0, 0, 0], ["Au", "2h", 0.5, 0.5, 0.1443], ["Au", "4i", 0, 0.5, 0.3438], ["Al", "1b", 0, 0, 0.5]], "relaxed_in": "r²SCAN", "starting_structure": "a calculated one from the Alexandria database"}, "values": {"plasma_frequency_eV": 5.27, "rms_fermi_velocity_1e5_m_per_s": 7.91, "resistivity_times_mean_free_path_1e-16_ohm_m2": 15.0, "lowest_plasma_frequency_eV": 5.22, "highest_plasma_frequency_eV": 5.35, "resistivity_times_mean_free_path_along_best_axis_1e-16_ohm_m2": 14.2, "resistivity_times_mean_free_path_along_worst_axis_1e-16_ohm_m2": 15.5}, "ground_state": {"method": "r²SCAN", "program": "dft", "energy_above_hull_meV_per_atom": 87, "magnetic_order": "none"}, "notes_on_the_results": {"notes": ["The plasma frequency is 5.22 eV in the ab plane and 5.35 along c, with a root mean square of 5.27. On their own k-mesh, these sums have 0.37 states per eV and atom at the Fermi level.", "The resistivity times λ is 15.5 × 10⁻¹⁶ Ω m² in the ab plane and 14.2 along c, with a harmonic mean of 15.0.", "The remaining notes are on the crystal's structure and ground state.", "Another structure of this formula, one from Alexandria in space group R-3m, lies 36 meV per atom below the crystal."]}, "run_times": {"this_property": ["r²SCAN single point with band energies, 2 runs (8 atoms, 294 k-points): 26 s (bands at 56 k-points) and 28 s (bands at 126 k-points) on 4 vCPUs (Intel Xeon).", "r²SCAN single point with band energies, 3 runs (8 atoms, 294 k-points): from 7 s (bands at 288 k-points) to 18 s (bands at 320 k-points) on 16 vCPUs, summing to 36 s.", "BoltzTraP2, band interpolation and Boltzmann transport, 3 runs (8 atoms, 7 bands): from 8 s (56 irreducible k-points) to 19 s (288 irreducible k-points) on 4 vCPUs (AMD EPYC), summing to 39 s.", "Together these used 16 vCPU-minutes."]}}